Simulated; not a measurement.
{"formula": "Pd6AlBi", "space_group": "P4/mmm", "property": "Bader charges", "method": {"name": "r²SCAN, with Bader's analysis of the density", "program": "our DFT code", "known_error": "In our tests on over 100 crystals, our DFT code's and VASP's mean charges of an element differed by 0.01 e in the median, and by about 0.3 e at most, in perchlorates, where our DFT code's match a calculation with all the electrons."}, "notes": ["Sites are numbered by element in the order of the structure's list, and are given only where an element's atoms differ by 0.05 e or more.", "A Bader charge is not an oxidation state: in a salt it's usually smaller, and in an alloy it also counts how the atoms share the space.", "Our own script averages the atoms' charges, and gives any maximum of the density on a bond between two like atoms of a non-metal or metalloid to those atoms.", "Electrons between the atoms, as in an electride, count as an atom's unless the density has a maximum there.", "The values leave out spin–orbit coupling."], "values": {"mean_charges_e": {"Pd": -0.4, "Al": 1.71, "Bi": 0.71}, "charges_of_unlike_sites_e": {"Pd1": -0.41, "Pd2": -0.27, "Pd3": -0.43}, "mean_basin_volumes_Å3": {"Pd": 16.8, "Al": 7.5, "Bi": 18.4}}, "structure": {"cell": {"a": 3.996, "c": 7.933}, "sites": [["Pd", "1a", 0, 0, 0], ["Pd", "1b", 0, 0, 0.5], ["Pd", "4i", 0, 0.5, 0.2327], ["Al", "1c", 0.5, 0.5, 0], ["Bi", "1d", 0.5, 0.5, 0.5]], "relaxed_in": "r²SCAN", "starting_structure": "a calculated one from the Alexandria database"}, "ground_state": {"method": "r²SCAN", "program": "our DFT code", "energy_above_hull_meV_per_atom": 4, "magnetic_order": "none"}, "run_times": {"this_property": ["Our DFT code, r²SCAN single point with Bader charges (8 atoms, 810 k-points): 36 s on 4 vCPUs (Intel Xeon)."]}}